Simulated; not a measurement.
{"formula": "CsTiSe2S", "space_group": "P-1", "property": "refractive index and optical absorption", "method": {"name": "r²SCAN+rVV10 by independent particles, moved to HSE06's gap, without excitons, local fields, phonons or spin–orbit coupling", "program": "dft", "known_error": "In our tests on 54 crystals with direct gaps over 1.2 eV, it missed the refractive index measured below the gap by 3% on average, while Abbe numbers were about a quarter too high, and absorption near the edge was often only half the measured."}, "notes": ["The onsets share the error of HSE06's gap. In our tests on 150 semiconductors to which it gave 1 to 4 eV, HSE06 missed the measured gap by 0.3 eV on average, and was up to about 1 eV too narrow in ionic ones.", "Coordinates of k are in the reciprocal axes of the conventional cell."], "caution": "The crystal's structure or ground state is in some doubt; see the notes after the results.", "values": {"refractive_index_at_long_wavelengths": 2.57, "electronic_permittivity": 6.71, "refractive_index_at_589_nm": 3.41, "refractive_index_at_589_nm_by_polarisation": {"nearly perpendicular to the ac plane": 2.46, "at 5° from c": 2.97, "at 25° from a": 4.79}, "birefringence_at_long_wavelengths": 0.675, "birefringence_at_589_nm": 2.332, "abbe_number": null, "onset_of_direct_absorption_at_1_per_μm_eV": 1.86, "onset_above_band_gap_eV": 0.19, "onset_of_direct_absorption_at_10_per_μm_eV": 2.16, "direct_absorption_at_589_nm_per_μm": 6.4, "efficiency_of_an_ideal_solar_cell_0.5_μm_thick_by_direct_absorption_percent": 24.0}, "structure": {"cell": {"a": 6.35, "b": 8.022, "c": 7.64, "alpha": 120.09, "beta": 108.21, "gamma": 96.68}, "sites": [["Cs", "2i", 0.2735, 0.1379, 0.3027], ["Ti", "2i", 0.2197, 0.5022, 0.9362], ["Se", "2i", 0.1859, 0.6024, 0.6673], ["Se", "2i", 0.3731, 0.2271, 0.8803], ["S", "2i", 0.1783, 0.6835, 0.2642]], "relaxed_in": "r²SCAN+rVV10", "starting_structure": "a guess, made by putting other elements into another crystal's structure, and relaxing or resizing it with learned potentials"}, "ground_state": {"method": "r²SCAN+rVV10", "program": "dft", "energy_above_hull_meV_per_atom": 4, "magnetic_order": "none"}, "notes_on_the_results": {"notes": ["Every transition is moved up by 0.60 eV, which makes the least direct gap 1.73 eV, as in HSE06. The band gap in HSE06 is 1.67 eV, and without phonons nothing is absorbed between the two.", "The transition across r²SCAN+rVV10's least direct gap, at the zone-boundary point k = (0.5, 0, 0), is weak: its Kane energy 2|p|²/m is 0.07 eV, as a mean over polarisations. The first transition at that point whose mean Kane energy is 1 eV or more lies 0.51 eV higher.", "Some polarisation reaches 1 per μm at 1.74 eV, and at 2.12 eV all of them do, a spread of 0.38 eV. The first polarisation lies at 27° from a and the last at 12° from c, 34° apart.", "Up to 9 eV, the mean ε₂, smoothed by 0.1 eV, has peaks of 7.5 at 2.4 eV, 5.9 at 3.5 eV and 6.7 at 4.9 eV.", "Light of 589 nm lies above the direct gap, so the index there is the real part of a complex one, which we haven't tested and which can change fast with the wavelength. The mean index doesn't rise from 656 nm to 486, where it is 3.09 and 2.67, so it has no Abbe number.", "The mean indices, the absorption, its onsets and the efficiency are from n and k averaged over the three principal polarisations, whose permittivities are the eigenvalues of the complex tensor. The electronic permittivity is the mean of those eigenvalues in the static limit, and so needn't be the mean index squared. At 589 nm the three polarisations have indices of 2.47, 2.98 and 4.79, and coefficients 4πk/λ of 4.8, 1.1 and 13 per μm. The onsets that are given for single polarisations are for linear ones, which needn't be these. Where the polarisations differ much, a real film or powder can be far from their mean, depending on its grains' size and orientation.", "Sunlight (AM1.5G) offers 23.3 mA/cm² above the band gap of 1.67 eV, of which a film 500 nm thick on a mirror, with no reflection at its front, absorbs 19.0 by direct transitions. With only the radiative loss of a perfect absorber with that gap, a film's efficiency would be 24.0%.", "The remaining notes are on the crystal's structure and ground state.", "The crystal's relaxation moved far from the starting structure.", "At its size, the gap in r²SCAN+rVV10 is typically 20 to 40% too narrow, by our tests, and can be under half the real one."]}, "run_times": {"this_property": ["HSE06 single point with band energies (10 atoms, 64 k-points, bands at 2 k-points): 25 s on 32 vCPUs (Intel Xeon).", "r²SCAN+rVV10 single point with independent-particle optics (10 atoms, 64 k-points, 123 bands, k·p interpolation between the k-points): 77 s on 4 vCPUs (Intel Xeon).", "r²SCAN+rVV10 single point with independent-particle optics (10 atoms, 64 k-points, 1 k-point for the optics, 27 empty bands): 47 s on 4 vCPUs (Intel Xeon).", "Together these used 22 vCPU-minutes."]}}